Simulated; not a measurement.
{"formula": "BiMn(AsO4)2", "space_group": "I-4m2", "property": "electric field gradients and quadrupole couplings", "method": {"name": "r²SCAN+U (U = 1.7 eV on Mn)", "program": "dft", "known_error": "In our tests on 74 crystals, none a known magnet or with a U, 83 quadrupole couplings lay typically 10% from the measured ones, but small ones can be far off, and in four salts with nearly degenerate d orbitals Fe's Mössbauer splittings were mostly 1.6 to 3 times too large."}, "notes": ["The gradients are for atoms at rest. Vzz is the tensor's principal value of largest size. A coupling is the size of eQVzz/h, for the isotope's tabulated quadrupole moment Q (Stone, IAEA, INDC(NDS)-0833, 2021, and for Bi arXiv:2503.19488). A site's number counts its element's sites in the structure's order. The gradients are calculated with harder PAW data than usual, which can change the gradients at elements other than Bi by about a tenth.", "Spin–orbit coupling is left out, which can move the gradients at and beside Bi. In our tests it moved some heavy elements' by next to nothing, and Bi's in Bi₂Se₃ by over half.", "The gradients are those of the magnetic state, whose order, uneven filling of the orbitals or slight distortion can give a site a gradient or an asymmetry that the structure's symmetry forbids. Where it makes a site's atoms differ, the largest is given. An NQR line leaves out the hyperfine field of that order, which would split it.", "The remaining notes are on the crystal's structure and ground state.", "r²SCAN+U can choose the wrong magnetic order, or give one to a crystal that really has none."], "caution": "The crystal's structure or ground state is in some doubt; see the notes after the results.", "structure": {"cell": {"a": 6.959, "c": 6.299}, "sites": [["Bi", "2a", 0, 0, 0], ["Mn", "2c", 0, 0.5, 0.25], ["As", "2b", 0, 0, 0.5], ["As", "2d", 0, 0.5, 0.75], ["O", "8i", 0.1856, 0, 0.6756], ["O", "8i", 0.3211, 0, 0.0685]], "relaxed_in": "r²SCAN+U (U = 1.7 eV on Mn)", "starting_structure": "a calculated one from the Alexandria database"}, "values": {"sites": {"Bi": {"Vzz_1e21_V_per_m2": -8.55, "asymmetry": 0.0, "Vzz_axis": "along c", "isotope": "209Bi", "quadrupole_coupling_size_MHz": 87.2, "highest_NQR_line_MHz": 14.5}, "Mn": {"Vzz_1e21_V_per_m2": -2.05, "asymmetry": 0.0, "isotope": "55Mn", "quadrupole_coupling_size_MHz": 16.3, "highest_NQR_line_MHz": 4.9}, "As1": {"Vzz_1e21_V_per_m2": -3.94, "asymmetry": 0.0, "isotope": "75As", "quadrupole_coupling_size_MHz": 29.6, "highest_NQR_line_MHz": 14.8}, "As2": {"Vzz_1e21_V_per_m2": -5.18, "asymmetry": 0.0, "isotope": "75As", "quadrupole_coupling_size_MHz": 38.9, "highest_NQR_line_MHz": 19.5}, "O1": {"Vzz_1e21_V_per_m2": 12.9, "asymmetry": 0.52, "isotope": "17O", "quadrupole_coupling_size_MHz": 8.0, "highest_NQR_line_MHz": 2.29}, "O2": {"Vzz_1e21_V_per_m2": 13.9, "asymmetry": 0.43, "isotope": "17O", "quadrupole_coupling_size_MHz": 8.57, "highest_NQR_line_MHz": 2.49}}}, "ground_state": {"method": "r²SCAN+U", "program": "dft", "energy_above_hull_meV_per_atom": 146, "magnetic_order": "ferromagnetic", "kind_of_order_is_decided_in_this_method": false}, "notes_on_the_results": {"notes": ["By Löwdin's projections, Bi's p orbital along the axis of Vzz holds 0.50 electrons, and the two across it 0.49 each on average. These counts move charge from anions to cations, so they compare only between sites with like neighbours, and to about 0.03 electron. In our tests an imbalance of under 0.2 electron followed the gradient poorly.", "At Mn, As1, As2, O1 and O2, a coarser mesh of k-points may change the gradient by up to a quarter, or by 0.04 × 10²¹ V/m² where it is small.", "The remaining notes are on the crystal's structure and ground state.", "The magnetic order is undecided, since the lowest states are too close to rank with confidence.", "The electrons with a U may settle in several states, and this is the lowest that a search found in this cell.", "The ground state's Fermi level lies about 0.5 eV below a gap of about 3.5 eV, with 1 hole between them for every 12 atoms.", "The crystal comes out as a metal with its U, which suits insulators: a U favours moments, and an order of charges or orbitals that would open a gap can be missed."]}, "run_times": {"this_property": ["r²SCAN+U single point with electric field gradients, 2 runs (12 atoms, spin-polarised, 800 eV cutoff): 49 s (576 k-points) and 79 s (11×11×11 k-mesh) on 16 vCPUs (AMD EPYC).", "r²SCAN+U single point (12 atoms, 576 k-points, spin-polarised): 31 s on 16 vCPUs (AMD EPYC).", "Together these used 42 vCPU-minutes."]}}